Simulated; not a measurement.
{"title": "Further dissociation, on bare α-Al₂O₃(0001): first AlMe₃ monomer dissociates at its bond to Me; and in this step the fragment gives Me to the face", "sort": "further dissociation", "process": "Steps of this sort occur in chemical vapour and atomic layer deposition. These molecules and this surface are one of many combinations that were calculated for comparison, and need not be a working process.", "equation": "AlMe₂* → AlMe* + Me*", "notation": "A star marks what is bound to the surface. Me is methyl.", "surface": "bare α-Al₂O₃(0001), carrying the product of AlMe₃ → AlMe₂* + Me*. Its Al atom is bonded to three O of the face's own", "molecules": ["AlMe₃, trimethylaluminium (TMA)"], "series": [{"series": "on several surfaces: first AlMe₃ monomer dissociates at its bond to Me; and in this step the fragment gives Me to the face", "what_changes": "the surface", "here": "bare α-Al₂O₃(0001)"}, {"series": "on bare α-Al₂O₃(0001): first MMe₃ dissociates at its bond to Me; and in this step the fragment gives Me to the face", "what_changes": "the central atom M", "here": "Al"}, {"series": "on bare α-Al₂O₃(0001): AlMe₃ monomer loses one Me after another, the first as it arrives from the gas", "what_changes": "the number of ligands already lost", "here": 1}], "method": {"slab": "The slab was cut from the bulk crystal, with 4 Al–O₃–Al layers, of which the lowest is held. Its back is bare and relaxed. The cell has r²SCAN+rVV10's own lattice constants. For this record DFT relaxed all but the 35 held atoms of the slab's 153 (Al₅₇C₃H₉O₈₄), in a periodic cell of 12.58 by 12.58 Å at 120° (1.37 nm²) that is 22.5 Å high.", "dft": "Plane-wave PAW DFT in our DFT code, with a cutoff of 540 eV (around which the plane waves fade out), the Γ point alone, Gaussian smearing of 0.01 eV and a dipole correction. Structures were converged on r²SCAN+rVV10's own forces, to 0.03 eV/Å unless a doubt says otherwise, by our optimiser, in which a learned potential only chooses the next point. Each energy is then a single point with a search for lower electronic states, magnetic ones included. The values in HSE06-D3(BJ), rev-vdW-DF2, RPBE and ωB97M-V are such single points on r²SCAN+rVV10's structures, and not those methods' own minima or saddles. RPBE has no dispersion term, so can put a state that dispersion binds, as it does a large adsorbed molecule, far too high.", "search": "Paths were searched with the potential PET-MAD (PET-MAD-S 1.6, learned from r²SCAN without spin), with D3(BJ) added. From 15 choices of reacting atoms it relaxed 160 poses with the bonds half made, tried to climb from 32 of them to saddles, and drove the bonds from 20 other starts, and found 13 paths, repeats included. The choices were of these sorts: towards an Al atom bonded to one C and three O, with the Al brought to an O atom bonded to three Al; towards an Al atom bonded to one C and three O; towards an Al atom bonded to three O, with the Al brought to an O atom bonded to three Al; towards an Al atom bonded to three O. A second learned potential made 171 further searches for saddles. 5 of the lowest paths were then tried in DFT. The record gives one that runs downhill from the gas if there is one, and otherwise the lowest, preferring those without side reactions. Each saddle has a negative curvature in DFT, and was followed down on both sides. A lower path, or another reaction altogether, may exist.", "zero_point_terms": "They are harmonic, from the vibrations of 17 atoms at and around the reacting bonds, with all the others held. Each is for r²SCAN+rVV10's own states, and needn't suit a method whose value is between others.", "warnings": "The optimiser's points go through the program's interface for dynamics, which can warn of a trajectory's energy whenever the search jumps to an unrelated structure. A real change of electronic state at a given structure shows against its single point, and is then listed as a doubt."}, "known_errors": ["This sort of step hasn't been checked against measurements. Where 17 of our saddles' energies from the gas were set against experiments, mostly for small molecules on silicon and metals, r²SCAN+rVV10 was off by 0.38 eV on average (70% of their mean size), and too low in 16. On the same structures the error was 0.30 eV (55%) in rev-vdW-DF2, 0.28 eV (51%) in RPBE.", "In 97 random steps of this kind, searched with one potential, a second search with twice the tries found a path more than 0.1 eV lower, or one with no barrier, in 16, where barriers averaged 0.9 eV. Three slower ones hadn't ended, and neither search can find a mechanism that wasn't among its routes.", "On our structures, mostly of non-metals, VASP's single points repeated 133 of r²SCAN+rVV10's barriers to 0.008 eV on average (1% of their mean size), and 159 reaction energies to 0.012 eV (1%). A finer k-mesh moved such values by under 0.01 eV on average (under 1%), and by 0.17 eV at most.", "Energies are electronic ones, extrapolated to no smearing, with no zero-point, thermal or entropy terms and no spin–orbit coupling. They hold for this slab and coverage, and the slab's size wasn't varied for this case."], "doubts": ["Some of these results are doubtful; see the notes after them."], "reacting_bonds": {"site_and_mechanism": "towards an Al atom bonded to one C and three O, with the Al brought to an O atom bonded to three Al (as the search began, since a pair that it drew together doesn't meet on the path)", "bonds_to_break": ["Al141–C146"], "pairs_that_the_search_drew_together": ["Al141–O130"]}, "outcome": "One saddle was found on the path.", "values": [{"quantity": "barrier", "definition": "The energy of the saddle less that of the surface before the step.", "eV": {"r²SCAN+rVV10": 0.02, "HSE06-D3(BJ)": 0.01, "rev-vdW-DF2": -0.02, "RPBE": -0.05, "ωB97M-V": -0.03}, "agreement": "The slab's 4 methods with dispersion lie on both sides of zero, and span 0.05 eV.", "zero_point_term_to_add_eV": {"r²SCAN+rVV10": -0.01}}, {"quantity": "reverse barrier, with further reactions", "definition": "The energy of the saddle less that of the path's end. It isn't that of the equation as written, since other bonds have changed too (in the path's end, Al139–C150 parted).", "eV": {"r²SCAN+rVV10": 0.37, "HSE06-D3(BJ)": 0.44, "rev-vdW-DF2": 0.39, "RPBE": 0.55, "ωB97M-V": 0.36}, "agreement": "The slab's 4 methods with dispersion span 0.08 eV, or 22% of r²SCAN+rVV10's value.", "zero_point_term_to_add_eV": {"r²SCAN+rVV10": -0.03}}, {"quantity": "largest rise", "definition": "Each method's own largest rise from one state to a later one, between the reactants and the products, among the states that it calculated. In r²SCAN+rVV10 it's from the surface before the step to the saddle.", "eV": {"r²SCAN+rVV10": 0.02, "HSE06-D3(BJ)": 0.01, "rev-vdW-DF2": 0.0, "RPBE": 0.0, "ωB97M-V": 0.0}, "agreement": "The slab's 4 methods with dispersion span 0.02 eV.", "zero_point_term_to_add_eV": {"r²SCAN+rVV10": -0.01}}, {"quantity": "reaction energy, with further reactions", "definition": "The energy of the path's end less that of the surface before the step. It's negative where the step releases energy. The product is the minimum in which this path ends, and may not be the lowest. It isn't that of the equation as written, since other bonds have changed too (in the path's end, Al139–C150 parted).", "eV": {"r²SCAN+rVV10": -0.35, "HSE06-D3(BJ)": -0.43, "rev-vdW-DF2": -0.41, "RPBE": -0.59, "ωB97M-V": -0.39}, "agreement": "The slab's 4 methods with dispersion agree on the sign, and span 0.08 eV, or 23% of r²SCAN+rVV10's value. RPBE, without dispersion, has the same sign as r²SCAN+rVV10.", "zero_point_term_to_add_eV": {"r²SCAN+rVV10": 0.01}}], "notes": ["No rate is given, since the barrier or the vibrations that were calculated don't support one."], "states": {"about": "All of these are r²SCAN+rVV10's, unless a key names another method. An atom's number is its place in the cell, and a bonded neighbour is any atom within about 1.3 times the sum of the covalent radii, which at a saddle can be a mere contact. Energies count from the surface before the step, with any arriving gas far away. An imaginary wavenumber is from DFT's curvature along a direction that the optimiser's model gave, so its size is a lower limit. A slab's gap and edges are those of the whole thin slab at its k-points, surface states and underside included, so they aren't the material's own. The dipole is the whole cell's, and is positive where its positive end is on top.", "in_order": [{"state": "the surface before the step", "is": "a minimum", "energy_eV": 0.0, "lengths_Å": {"Al141–C146": 2.34, "Al141–O130": 3.32}, "bonded_neighbours_Å": {"O130": "Al139 1.69, Al111 1.79, Al102 1.90", "Al141": "O125 1.80, O132 1.84, O118 1.91, C150 2.03, C146 2.34", "C146": "H148 1.09, H147 1.10, H149 1.10, Al138 2.05, Al141 2.34"}, "bader_charges_e": {"O130": -1.71, "Al141": 2.52, "C146": -0.84}, "gap_eV": {"r²SCAN+rVV10": 5.08, "HSE06-D3(BJ)": 5.82}, "band_edges_from_the_vacuum_eV": {"r²SCAN+rVV10": {"highest_filled": -6.2, "lowest_empty": -1.12}, "HSE06-D3(BJ)": {"highest_filled": -6.88, "lowest_empty": -1.06}}, "dipole_e_Å": 0.13}, {"state": "the path's start", "is": "a minimum", "energy_eV": 0.0, "lengths_Å": {"Al141–C146": 2.31, "Al141–O130": 3.32}}, {"state": "the saddle", "is": "a saddle", "energy_eV": 0.02, "lengths_Å": {"Al141–C146": 2.55, "Al141–O130": 3.36}, "imaginary_wavenumber_per_cm": 83, "bonded_neighbours_Å": {"O130": "Al139 1.68, Al111 1.80, Al102 1.92", "Al141": "O125 1.81, O132 1.83, O118 1.90, C150 1.98", "C146": "H148 1.09, H147 1.10, H149 1.10, Al138 2.00"}, "bader_charges_e": {"O130": -1.71, "Al141": 2.5, "C146": -0.79}, "gap_eV": {"r²SCAN+rVV10": 5.02, "HSE06-D3(BJ)": 5.77}, "dipole_e_Å": -0.06}, {"state": "the path's end", "is": "a minimum", "energy_eV": -0.35, "lengths_Å": {"Al141–C146": 3.27, "Al141–O130": 3.3}, "bonded_neighbours_Å": {"O130": "Al139 1.73, Al111 1.78, Al102 1.88", "Al141": "O125 1.81, O118 1.81, O132 1.85, C150 1.92", "C146": "H148 1.09, H149 1.09, H147 1.10, Al138 1.95"}, "bader_charges_e": {"O130": -1.71, "Al141": 2.48, "C146": -0.73}, "gap_eV": {"r²SCAN+rVV10": 4.69, "HSE06-D3(BJ)": 5.41}, "dipole_e_Å": -0.57, "other_bonds_since_the_reactants": "O83–Al139, O90–Al139 and O98–Al139 formed, and Al139–C150 parted"}]}, "structures": {"about": "Positions in Å of the reacting groups and the atoms that hold them, with the vacuum along +z. The slab is periodic in its plane, so two bonded atoms may be printed a cell apart. The minima and saddles are r²SCAN+rVV10's.", "the path's start": "Al102 6.29 3.64 11.47; Al111 8.07 1.55 11.70; O118 10.54 3.47 12.58; O125 9.65 1.13 12.54; O130 7.72 3.07 12.59; O132 12.11 1.58 12.77; Al138 9.91 -0.54 13.18; Al139 8.98 4.13 13.02; Al141 10.63 1.99 13.78; C146 10.40 0.09 15.08; H147 10.75 -0.94 15.28; H148 9.58 0.29 15.77; H149 11.28 0.64 15.46; C150 9.53 3.06 15.12", "the saddle": "Al102 6.28 3.63 11.47; Al111 8.08 1.54 11.73; O118 10.53 3.48 12.61; O125 9.66 1.12 12.58; O130 7.72 3.06 12.61; O132 12.13 1.58 12.78; Al138 9.91 -0.59 13.22; Al139 8.96 4.17 12.88; Al141 10.67 2.00 13.80; C146 10.33 -0.15 15.13; H147 10.63 -1.17 15.41; H148 9.52 0.15 15.79; H149 11.22 0.42 15.43; C150 9.73 2.93 15.26", "the path's end": "Al102 6.27 3.60 11.52; Al111 8.09 1.51 11.80; O118 10.50 3.51 12.59; O125 9.66 1.10 12.71; O130 7.73 3.08 12.58; O132 12.12 1.63 12.76; Al138 9.86 -0.66 13.32; Al139 8.93 4.22 12.09; Al141 10.67 2.15 13.78; C146 9.95 -0.67 15.27; H147 9.92 -1.73 15.56; H148 9.12 -0.18 15.78; H149 10.88 -0.28 15.70; C150 10.30 2.62 15.61"}, "notes_on_the_results": {"doubts": ["By the path's end, Al139–C150 parted too. The equation doesn't show that, and the energies include it."]}, "run_times": ["search for the lowest product with the learned potential PET-MAD and D3(BJ), 3 runs (153 atoms): 739 to 945 s each on 16 vCPUs (AMD EPYC, Intel Xeon).", "first guesses at the step's saddles with the learned potential PET-MAD and D3(BJ), 2 runs (153 atoms): 435 to 875 s each on 16 vCPUs (AMD EPYC, Intel Xeon).", "relaxations with a learned potential, and not DFT, 2 runs (153 atoms): 28 to 57 s each on one shared H100.", "checks of the proposed structures with the learned potential PET-MAD and D3(BJ), 2 runs (153 atoms): 27 to 227 s each on 8 vCPUs (AMD EPYC).", "r²SCAN+rVV10 relaxation in our DFT code, with the learned potential PET-MAD choosing the steps, 10 runs (140 to 153 atoms): 41 to 187 s each on 16 vCPUs (AMD EPYC, Intel Xeon).", "r²SCAN+rVV10 single point in our DFT code, with a search for lower electronic states, 13 runs (140 to 153 atoms): 53 to 257 s each on 16 vCPUs (AMD EPYC, Intel Xeon).", "r²SCAN+rVV10 relaxation of a molecule in our DFT code, with the learned potential PET-MAD choosing the steps (13 atoms): 27 s on 8 vCPUs (AMD EPYC).", "r²SCAN+rVV10 single point of a molecule in our DFT code, with a search for lower electronic states (13 atoms): 34 s on 8 vCPUs (AMD EPYC).", "search for the step's paths with the learned potential PET-MAD and D3(BJ) (153 atoms): 2,912 s on 16 vCPUs (AMD EPYC).", "searches for saddles and their ends with a learned potential, and not DFT, 3 runs (153 atoms): 40 to 382 s each on one shared H100.", "turning groups about their bonds, with no energies: 3 s on 4 vCPUs (Intel Xeon).", "r²SCAN+rVV10 search for saddles and their ends in our DFT code, with the learned potential PET-MAD choosing the steps (153 atoms): 2,887 s on 16 vCPUs (Intel Xeon).", "rev-vdW-DF2 single point in our DFT code, with a search for lower electronic states (153 atoms): 103 s on 16 vCPUs (Intel Xeon).", "RPBE single point in our DFT code, with a search for lower electronic states (153 atoms): 49 s on 16 vCPUs (AMD EPYC 9755).", "HSE06-D3(BJ) single point in our DFT code, with a search for lower electronic states (153 atoms): 16 s on one H100.", "ωB97M-V single point in our DFT code, with a search for lower electronic states (153 atoms): 23 s on one H100.", "rev-vdW-DF2 single points on 2 structures in our DFT code, with a search for lower electronic states (153 atoms): 119 s on 16 vCPUs (AMD EPYC).", "RPBE single points on 2 structures in our DFT code, with a search for lower electronic states (153 atoms): 57 s on 16 vCPUs (AMD EPYC).", "HSE06-D3(BJ) single points on 2 structures in our DFT code, with a search for lower electronic states (153 atoms): 29 s on one H100.", "ωB97M-V single points on 2 structures in our DFT code, with a search for lower electronic states (153 atoms): 46 s on one H100.", "r²SCAN+rVV10 force constants by finite differences in our DFT code, 3 runs (153 atoms): 644 to 2,229 s each on 16 vCPUs (AMD EPYC, Intel Xeon)."]}